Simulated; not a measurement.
{"formula": "CsNaTcF6", "space_group": "P-31c", "property": "Bader charges", "method": {"name": "r²SCAN, with Bader's analysis of the density", "program": "our DFT code", "known_error": "In our tests on over 100 crystals, our DFT code's and VASP's mean charges of an element differed by 0.01 e in the median, and by about 0.3 e at most, in perchlorates, where our DFT code's match a calculation with all the electrons."}, "notes": ["A Bader charge is not an oxidation state: in a salt it's usually smaller, and in an alloy it also counts how the atoms share the space.", "Our own script averages the atoms' charges, and gives any maximum of the density on a bond between two like atoms of a non-metal or metalloid to those atoms.", "The remaining notes are on the crystal's structure and ground state.", "r²SCAN can choose the wrong magnetic order, or give one to a crystal that really has none."], "caution": "The crystal's structure or ground state is in some doubt; see the notes after the results.", "structure": {"cell": {"a": 5.75, "c": 12.678}, "sites": [["Cs", "2b", 0, 0, 0], ["Na", "2c", "1/3", "2/3", 0.25], ["Tc", "2d", "2/3", "1/3", 0.25], ["F", "12i", 0.0467, 0.397, 0.6629]], "relaxed_in": "r²SCAN", "starting_structure": "a calculated one from the Alexandria database"}, "values": {"mean_charges_e": {"Cs": 0.96, "Na": 0.91, "Tc": 2.41, "F": -0.71}, "mean_basin_volumes_Å3": {"Cs": 37.5, "Na": 8.4, "Tc": 10.6, "F": 17.3}}, "ground_state": {"method": "r²SCAN", "program": "our DFT code", "energy_above_hull_meV_per_atom": 27, "magnetic_order": "ferromagnetic", "kind_of_order_is_decided_in_this_method": false}, "notes_on_the_results": {"notes": ["The basins leave out 12% of the cell, where the density is under 0.001 electrons per bohr³.", "The remaining notes are on the crystal's structure and ground state.", "The magnetic order is undecided, since the lowest states are too close to rank with confidence.", "Without a U, the gap in r²SCAN of a compound with moments on an open d shell can be several times too narrow."]}, "run_times": {"this_property": ["Our DFT code, r²SCAN single point with Bader charges (18 atoms, 147 k-points, spin-polarised): 19 s on 16 vCPUs (Intel Xeon)."]}}